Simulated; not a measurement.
{"formula": "C10H13N5O4", "space_group": "P2_1", "property": "Bader charges", "method": {"name": "r²SCAN+rVV10, with Bader's analysis of the density", "program": "our DFT code", "known_error": "In our tests on over 100 crystals, our DFT code's and VASP's mean charges of an element differed by 0.01 e in the median, and by about 0.3 e at most, in perchlorates, where our DFT code's match a calculation with all the electrons."}, "notes": ["Sites are numbered by element in the order of the structure's list, and are given only where an element's atoms differ by 0.05 e or more.", "A Bader charge is not an oxidation state: in a salt it's usually smaller, and in an alloy it also counts how the atoms share the space.", "Our own script averages the atoms' charges, and gives any maximum of the density on a bond between two like atoms of a non-metal or metalloid to those atoms.", "The remaining notes are on the crystal's structure and ground state.", "In a crystal of molecules, the gap in r²SCAN+rVV10 was typically 35 to 45% narrower than by G₀W₀ in our tests."], "structure": {"cell": {"a": 4.713, "b": 10.152, "c": 11.579, "beta": 101.13}, "sites": [["C", "2a", 0.0097, 0, 0.4153], ["C", "2a", 0.0142, 0.9857, 0.1116], ["C", "2a", 0.0555, 0.1469, 0.3982], ["C", "2a", 0.117, 0.8059, 0.2161], ["C", "2a", 0.1937, 0.4647, 0.7003], ["C", "2a", 0.2303, 0.8065, 0.7507], ["C", "2a", 0.2398, 0.6914, 0.6693], ["C", "2a", 0.2502, 0.8061, 0.1184], ["C", "2a", 0.2899, 0.6105, 0.2748], ["C", "2a", 0.415, 0.6936, 0.1034], ["H", "2a", 0.0413, 0.1972, 0.5633], ["H", "2a", 0.082, 0.5806, 0.9127], ["H", "2a", 0.0831, 0.7843, 0.8112], ["H", "2a", 0.1625, 0.3879, 0.4845], ["H", "2a", 0.2119, 0.9437, 0.4284], ["H", "2a", 0.1427, 0.8924, 0.6982], ["H", "2a", 0.2144, 0.1588, 0.3416], ["H", "2a", 0.3378, 0.3838, 0.6873], ["H", "2a", 0.3121, 0.5294, 0.3364], ["H", "2a", 0.3803, 0.714, 0.6066], ["H", "2a", 0.3566, 0.0852, 0.9923], ["H", "2a", 0.4535, 0.2424, 0.0515], ["H", "2a", 0.4728, 0.4301, 0.1732], ["O", "2a", 0.1574, 0.2173, 0.5028], ["O", "2a", 0.1369, 0.4836, 0.4908], ["O", "2a", 0.3559, 0.5779, 0.7387], ["O", "2a", 0.4863, 0.3332, 0.1865], ["N", "2a", 0.0326, 0.4219, 0.7897], ["N", "2a", 0.1317, 0.712, 0.2986], ["N", "2a", 0.1826, 0.9199, 0.0539], ["N", "2a", 0.424, 0.5964, 0.1843], ["N", "2a", 0.4417, 0.1761, 0.9838]], "relaxed_in": "r²SCAN+rVV10", "starting_structure": "a measured one from the Crystallography Open Database"}, "values": {"mean_charges_e": {"C": 0.78, "H": 0.26, "O": -1.17, "N": -1.31}, "charges_of_unlike_sites_e": {"C1": 0.56, "C2": 1.08, "C3": 0.55, "C4": 0.99, "C5": 0.89, "C6": 0.52, "C7": 0.45, "C8": 0.48, "C9": 1.18, "C10": 1.14, "H1": 0.63, "H2": 0.13, "H3": 0.03, "H4": 0.62, "H5": 0.05, "H6": 0.04, "H7": 0.06, "H8": 0.07, "H9": 0.11, "H10": 0.04, "H11": 0.48, "H12": 0.52, "H13": 0.62, "O1": -1.2, "O2": -1.19, "O3": -1.1, "O4": -1.2, "N1": -1.34, "N2": -1.32, "N3": -1.24, "N4": -1.33, "N5": -1.34}, "mean_basin_volumes_Å3": {"C": 6.9, "H": 4.7, "O": 15.6, "N": 15.4}}, "ground_state": {"method": "r²SCAN+rVV10", "program": "our DFT code", "energy_above_hull_meV_per_atom": 220, "magnetic_order": "none"}, "notes_on_the_results": {"notes": ["The remaining notes are on the crystal's structure and ground state.", "Its volume ends 6% smaller than in the measured structure from which it began. The calculation leaves out thermal and zero-point expansion."]}, "run_times": {"this_property": ["Our DFT code, r²SCAN+rVV10 single point with Bader charges (64 atoms, 84 k-points): 58 s on 16 vCPUs (Intel Xeon)."]}}